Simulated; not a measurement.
{"formula": "NaLiPaI6", "space_group": "P-31c", "property": "magnetic ground state among collinear orders", "method": {"name": "r²SCAN+rVV10", "program": "dft", "known_error": "On compounds of Ce, Yb and the actinides in our tests, it told rightly whether a magnet has a net moment or is an antiferromagnet in 29 of 41, and gave moments to 30 of 43 that have no magnetic order. Its competing phases and elements may have used any of our builds. Put on one zero, their energies agreed within 0.13 meV per atom in nine of ten, but about one magnetic run in fifty ended in another state."}, "notes": ["The moments are spins alone, and a site's is that within a sphere whose radius is about 0.4 of its atom's shortest bond.", "The values with spin–orbit coupling rest on a further run, with no atom moved and the spins started along c. All the others leave it out.", "Few compounds of Pa have been made, so a missing competing phase is likelier than usual.", "A partly filled 5f shell has several states in r²SCAN, and a calculation can end in one that is up to 0.1 eV per atom above the lowest, with another gap and another ranking of the magnetic orders.", "The moments on protactinium are the spins alone, without the orbital moment, which opposes the spin and is usually as large or larger. The real moments on protactinium, and their order, may be quite different, or they may vanish.", "r²SCAN puts the filled 5f levels of protactinium too high and the empty ones too low, so the real gap may be much wider than r²SCAN's, as it was by 1.5 to 2 eV in our tests of three dioxides.", "With spin–orbit coupling a gap in r²SCAN+rVV10 is usually too narrow, so it needn't be nearer the real one than the gap without."], "caution": "Some of these results are doubtful; see the notes after them.", "structure": {"cell": {"a": 7.545, "c": 14.092}, "sites": [["Na", "2b", 0, 0, 0], ["Li", "2c", "1/3", "2/3", 0.25], ["Pa", "2d", "2/3", "1/3", 0.25], ["I", "12i", 0.0043, 0.3502, 0.1268]], "relaxed_in": "r²SCAN+rVV10", "starting_structure": "a calculated one from the Alexandria database"}, "values": {"magnetic_order": "antiferromagnetic", "kind_of_order_is_decided_in_this_method": false, "net_moment_μB_per_formula_unit": 0.0, "site_moments_μB": {"Pa": [1.04, -1.04]}, "with_spin_orbit": {"sizes_of_spin_moments_μB": {"Pa": 0.96}}, "without_it_on_the_same_k_points": {"sizes_of_spin_moments_μB": {"Pa": 1.04}}, "list_of_orders": [{"order": "the ground state's order (spins opposed in none of the Pa–Pa pairs at 7.54 Å and all at 8.28 Å)", "energy_meV_per_magnetic_atom": -0.1}, {"order": "spins opposed in none of the Pa–Pa pairs at 7.54 Å and half at 8.28 Å", "energy_meV_per_magnetic_atom": -0.1}, {"order": "spins opposed in 2/3 of the Pa–Pa pairs at 7.54 Å and 2/3 at 8.28 Å", "energy_meV_per_magnetic_atom": 0.0}, {"order": "spins opposed in 2/3 of the Pa–Pa pairs at 7.54 Å and half at 8.28 Å", "energy_meV_per_magnetic_atom": 0.0}, {"order": "parallel spins", "energy_meV_per_magnetic_atom": 0}]}, "ground_state": {"method": "r²SCAN+rVV10", "program": "dft", "energy_above_hull_meV_per_atom": 12}, "notes_on_the_results": {"notes": ["By their coarse meshes of k-points, the list's energies can be several meV off.", "The magnetic order is undecided, since the lowest states are too close to rank with confidence. One of them has a net moment of 1.0 μB per formula unit, and the values are for another. Spins are parallel out to 7.54 Å, and opposed in all of the Pa–Pa pairs at 8.28 Å and in all at 11.20 Å. The spins form alternating (001) layers, 7.0 Å apart. With its spins parallel, the net moment is 1.00 μB per formula unit, which counts the spin outside the spheres too. The spins lie 7.5 Å or more apart and hardly couple, so they would be paramagnetic at all but the lowest temperatures.", "This is the lowest state found from seven collinear starts. The list's distances and energies, per Pa, are from rougher runs with fewer k-points, on the structure relaxed from parallel spins. With the full k-points, and relaxed only where that promised a gain, this state lies 0.1 meV per Pa below parallel spins. Relaxing this order promised next to no gain, so its structure is the one to which the parallel start relaxed. The list leaves out further states, from 0.0 up."]}}